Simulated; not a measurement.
{"material": "amorphous Si₈₉N₆H₅ at 2.215 g/cm³", "family": "covalent amorphous films", "design": {"base": "Si", "second": "N", "second_percent": 6, "third": "H", "third_percent": 5, "fourth": null, "fourth_percent": 0, "packing": 94}, "nominal_atomic_percent": {"H": 5.0, "N": 6.0, "Si": 89.0}, "method": "One cell of this glass, which learned potentials quenched from the melt and DFT then relaxed. One cell's values scatter about the glass's. Springs hindered gas molecules from forming while it was hot, and where there is Si they also hinder any O from bonding to C or H. The density is an input. So fast a quench leaves far more dangling bonds than a real film has, and the composition may really crystallise or unmix. VASP then calculated the cells in r²SCAN+rVV10 at one k-point, without spin. A cell counts as relaxed if no force is over 0.15 eV/Å. A learned potential proposes how the ions follow a strain or a field, and directions in which it slides are pinned. That can leave one cell's modulus a fifth too high. The moduli are Voigt's averages, an upper bound. Neighbours are counted within 0.4 Å of the sum of their covalent radii but not across four-membered rings, and their means are over the atoms other than hydrogen. The mean bond length averages each kind of bond's median, and leaves out bonds to hydrogen. The formation energy is from the elements' crystals and molecules, whose runs had their own cutoff and k-meshes, with no correction. The electrons' responses are plain r²SCAN's. The spectrum is of independent electrons on a finer mesh, with the empty bands raised by HSE06's shift. The index is at 633 nm, from ε∞ in a finite field, with that spectrum's dispersion. A defect's absorption can pull a cell's index below √ε∞.", "check_against_measurements": {"summary": "Against measurements on deposited films, at their measured densities, this method's mean error, and its root-mean-square error in a change, were: Young's modulus 15% high and 31% (9 cases, and 4 with no value); index 31% high and 76% (10 cases, and 7 with no value); dielectric constant κ 4% low and 23% (13 cases, and 1 with no value). Over amorphous materials of all sorts, they were 1% high and 2% for 50 bond lengths, and 1% high and 13% for 53 coordination numbers. The index did no better than predicting no change. No formation energy or thermal conductivity was compared.", "properties": {"Young's modulus": {"bar": "missed, with an error in a change of 31%, against a bar of 22% and 143% for predicting no change", "least_change_taken_as_resolved": "37%"}, "dielectric constant κ": {"bar": "missed, with an error in a change of 23%, against a bar of 15% and 40% for predicting no change", "least_change_taken_as_resolved": "27%"}, "mean bond length": {"bar": "missed, with an error in a change of 2.7% among films, against a bar of 2% and 22% for predicting no change", "least_change_taken_as_resolved": "4%"}, "mean coordination number": {"bar": "missed, with an error in a change of 13% (15% among films), against a bar of 10% and 69% for predicting no change", "least_change_taken_as_resolved": "17%"}}, "failed": {"refractive index": "an error in a change of 76%, against a bar of 3.5% and 18% for predicting no change"}}, "atoms_in_the_cell": {"H": 5, "N": 7, "Si": 94}, "density_g_per_cm3": 2.215, "youngs_modulus_gpa": 109.953, "mean_coordination": 3.911, "mean_bond_length_angstrom": 2.319, "formation_energy_ev_per_atom": 0.174, "pressure_gpa": -2.266, "bulk_modulus_gpa": 66.755, "shear_modulus_gpa": 44.861, "hse06_gap_between_levels_at_gamma_ev": 0.114, "failures": ["It gave no response to a field. Its gap in r²SCAN is under 0.25 eV, which is too narrow for a finite field."], "structure_from_the_learned_potential": {"cubic_cell_side_angstrom": 12.717, "positions_angstrom": {"H": [[10.634, 4.661, 6.625], [0.373, 0.47, 11.542], [3.484, 0.757, 7.009], [6.15, 6.457, 9.506], [6.886, 4.718, 9.635]], "N": [[0.563, 10.426, 2.705], [4.227, 8.3, 6.021], [12.644, 6.102, 0.963], [2.998, 8.588, 0.148], [6.433, 1.33, 11.584], [2.148, 8.427, 4.246], [1.972, 9.993, 6.641]], "Si": [[7.344, 0.921, 2.833], [4.385, 2.786, 1.038], [7.359, 0.338, 5.181], [8.173, 1.546, 11.922], [7.088, 8.294, 7.32], [4.454, 6.596, 6.394], [11.692, 2.21, 3.181], [8.461, 6.824, 11.43], [11.363, 0.706, 1.405], [1.987, 11.227, 5.401], [1.983, 9.675, 11.891], [3.816, 9.333, 1.568], [10.459, 4.015, 12.562], [1.178, 10.267, 8.201], [9.508, 0.016, 6.075], [9.053, 10.622, 0.548], [9.012, 0.205, 1.097], [8.294, 3.542, 0.447], [6.751, 5.892, 6.66], [10.917, 4.414, 3.258], [10.329, 9.169, 3.874], [11.85, 2.636, 10.297], [1.303, 6.965, 7.404], [5.731, 11.511, 5.932], [3.244, 6.197, 8.307], [10.051, 12.579, 8.472], [12.151, 9.157, 2.312], [7.59, 10.737, 11.372], [8.259, 11.146, 9.048], [5.712, 9.146, 5.655], [9.083, 9.567, 7.47], [5.787, 12.36, 11.602], [8.544, 2.8, 8.044], [7.416, 3.266, 2.619], [5.527, 2.912, 11.67], [1.86, 2.795, 0.612], [6.017, 7.934, 9.399], [6.714, 1.675, 7.079], [8.791, 4.328, 4.167], [4.33, 3.565, 4.475], [2.943, 10.129, 9.782], [1.779, 0.844, 11.892], [7.88, 4.945, 8.542], [2.666, 6.999, 3.326], [6.859, 8.514, 11.448], [2.796, 1.19, 9.876], [2.13, 9.946, 3.377], [11.023, 9.182, 0.186], [1.412, 3.046, 7.013], [3.584, 1.414, 3.9], [2.217, 11.692, 0.366], [0.598, 12.039, 2.003], [3.648, 3.339, 10.273], [3.76, 7.885, 9.807], [9.554, 7.406, 0.773], [2.933, 5.354, 4.963], [10.876, 1.739, 5.311], [0.846, 5.145, 6.051], [12.561, 12.047, 5.75], [6.761, 8.101, 3.698], [0.486, 6.969, 2.396], [10.542, 7.817, 7.858], [8.529, 8.966, 2.291], [0.705, 1.609, 8.783], [4.524, 11.597, 0.853], [5.329, 4.41, 2.533], [12.472, 12.246, 8.099], [5.42, 3.589, 6.564], [10.988, 5.631, 1.309], [1.377, 1.443, 2.957], [9.67, 1.744, 9.86], [2.481, 8.495, 5.973], [4.969, 7.241, 2.393], [0.491, 1.577, 5.28], [4.402, 12.081, 9.687], [12.647, 8.354, 8.787], [5.725, 6.914, 0.185], [5.035, 0.754, 2.167], [10.468, 10.703, 5.638], [3.555, 3.894, 8.001], [8.136, 6.455, 4.836], [3.576, 7.099, 12.045], [10.358, 7.293, 5.392], [12.157, 2.416, 12.656], [0.274, 6.115, 11.929], [9.669, 6.229, 9.45], [6.897, 5.023, 12.055], [12.12, 5.984, 4.409], [11.324, 4.936, 10.597], [3.711, 0.004, 5.737], [6.222, 12.224, 8.121], [0.016, 8.428, 11.253], [9.748, 3.534, 6.187], [2.361, 4.86, 11.863]]}}, "structure_relaxed_by_dft": {"cubic_cell_side_angstrom": 12.717, "positions_angstrom": {"H": [[10.622, 4.721, 6.649], [0.331, 0.487, 11.516], [3.519, 0.81, 7.036], [6.23, 6.512, 9.509], [6.757, 4.708, 9.592]], "N": [[0.58, 10.443, 2.72], [4.22, 8.284, 5.998], [12.656, 6.087, 0.973], [2.987, 8.595, 0.17], [6.447, 1.325, 11.582], [2.12, 8.423, 4.249], [1.969, 9.988, 6.642]], "Si": [[7.359, 0.892, 2.833], [4.38, 2.733, 1.065], [7.365, 0.323, 5.171], [8.19, 1.544, 11.917], [7.074, 8.355, 7.317], [4.457, 6.584, 6.4], [11.703, 2.221, 3.204], [8.458, 6.838, 11.452], [11.385, 0.72, 1.409], [2.007, 11.236, 5.416], [1.978, 9.665, 11.886], [3.828, 9.399, 1.566], [10.438, 4.033, 12.576], [1.179, 10.24, 8.205], [9.507, 0.041, 6.079], [9.098, 10.63, 0.541], [9.037, 0.213, 1.097], [8.29, 3.538, 0.454], [6.756, 5.947, 6.659], [10.902, 4.411, 3.261], [10.341, 9.155, 3.852], [11.86, 2.648, 10.272], [1.324, 6.954, 7.393], [5.731, 11.525, 5.951], [3.266, 6.17, 8.3], [10.054, 12.574, 8.458], [12.181, 9.15, 2.322], [7.6, 10.743, 11.403], [8.264, 11.126, 9.064], [5.686, 9.177, 5.643], [9.136, 9.552, 7.478], [5.779, 12.352, 11.621], [8.553, 2.82, 8.05], [7.4, 3.227, 2.624], [5.513, 2.895, 11.7], [1.864, 2.745, 0.597], [6.023, 7.985, 9.426], [6.745, 1.66, 7.078], [8.77, 4.347, 4.169], [4.384, 3.546, 4.421], [2.938, 10.116, 9.78], [1.752, 0.838, 11.859], [7.802, 4.938, 8.547], [2.691, 6.996, 3.322], [6.85, 8.528, 11.495], [2.794, 1.166, 9.866], [2.16, 9.958, 3.387], [11.05, 9.162, 0.187], [1.359, 3.032, 6.99], [3.597, 1.397, 3.911], [2.197, 11.698, 0.32], [0.611, 12.044, 1.975], [3.664, 3.312, 10.27], [3.757, 7.861, 9.815], [9.559, 7.402, 0.797], [2.99, 5.329, 4.937], [10.855, 1.784, 5.327], [0.877, 5.154, 6.019], [12.565, 11.989, 5.755], [6.753, 8.16, 3.698], [0.515, 6.973, 2.386], [10.539, 7.769, 7.852], [8.533, 8.983, 2.283], [0.701, 1.586, 8.766], [4.488, 11.609, 0.844], [5.356, 4.401, 2.465], [12.474, 12.21, 8.105], [5.371, 3.504, 6.548], [10.986, 5.632, 1.322], [1.413, 1.406, 2.94], [9.674, 1.742, 9.853], [2.467, 8.488, 5.97], [4.929, 7.424, 2.391], [0.458, 1.55, 5.267], [4.401, 12.071, 9.695], [12.653, 8.313, 8.782], [5.727, 6.933, 0.244], [5.039, 0.719, 2.174], [10.433, 10.718, 5.599], [3.542, 3.86, 8.007], [8.116, 6.475, 4.81], [3.588, 7.101, 12.072], [10.35, 7.279, 5.384], [12.127, 2.439, 12.64], [0.271, 6.097, 11.93], [9.625, 6.21, 9.453], [6.885, 5.032, 12.099], [12.135, 5.989, 4.39], [11.29, 4.93, 10.587], [3.715, 0.031, 5.773], [6.236, 12.228, 8.143], [0.035, 8.403, 11.241], [9.748, 3.589, 6.195], [2.363, 4.856, 11.889]]}}, "run_times": ["melt and quenches on learned NEPs in LAMMPS, and an anneal on PET-MAD-S 1.6, 6 runs (101 to 107 atoms): 4,284 to 4,506 s each on 4 vCPUs (AMD EPYC).", "r²SCAN+rVV10 relaxation in VASP, 6 runs (101 to 107 atoms): 505 to 1,239 s each on 16 vCPUs (AMD EPYC, Intel Xeon).", "r²SCAN response to a field in VASP, with no result, 2 runs: 87 to 3,022 s each on 16 vCPUs (AMD EPYC, Intel Xeon).", "r²SCAN+rVV10 elastic constants in VASP, 6 runs (101 to 107 atoms): 752 to 1,705 s each on 16 vCPUs (AMD EPYC, Intel Xeon).", "HSE06 levels in VASP, 4 runs (101 to 107 atoms): 102 to 146 s each on 16 vCPUs (AMD EPYC, Intel Xeon).", "r²SCAN optical spectrum in VASP, 4 runs (101 to 107 atoms): 632 to 1,274 s each on 16 vCPUs (AMD EPYC, Intel Xeon).", "r²SCAN response to a field in VASP, 2 runs (101 to 107 atoms): 2,324 to 2,885 s each on 16 vCPUs (AMD EPYC).", "r²SCAN+rVV10 force constants in VASP, 2 runs (101 to 107 atoms): 810 to 882 s each on 16 vCPUs (AMD EPYC)."]}